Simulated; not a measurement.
{"formula": "CaAl2Te4", "space_group": "P4/nbm", "property": "point defect", "of": {"defect": "Ca on Al's site", "site": ["Al", "2d", 0.75, 0.25, 0.5]}, "method": {"name": "r²SCAN+rVV10 supercell at one k-point, searched from several starting structures in PBEsol, corrected for its size, and set against HSE06's band edges", "program": "VASP 6.6.1, with our DFT code for the band edges and the permittivity, and pydefect 0.10.1 for the correction", "known_error": "This sort of defect wasn't checked systematically, but donors' levels deeper than 0.1 eV were 0.4 eV from measured ones on average, and anion vacancies' 0.6 eV, and localised holes were up to 0.8 eV too deep; formation energies were 0.5 eV off for Schottky and Frenkel pairs, nearly all in halides, and a like calculation of neutral oxygen vacancies was 0.8 eV off."}, "notes": ["Only the nearest neighbours are listed, so longer bonds may be left out.", "The remaining notes are on the crystal's structure and ground state.", "The gap in r²SCAN+rVV10 is typically 20 to 30% too narrow, by our tests.", "With spin–orbit coupling a gap in r²SCAN+rVV10 is usually too narrow, so it needn't be nearer the real one than the gap without."], "caution": "Some of these results are doubtful; see the notes after them.", "structure": {"origin_choice": 2, "cell": {"a": 8.08, "c": 6.703}, "sites": [["Ca", "2a", 0.25, 0.25, 0], ["Al", "2c", 0.75, 0.25, 0], ["Al", "2d", 0.75, 0.25, 0.5], ["Te", "8m", 0.0725, 0.9275, 0.2474]], "relaxed_in": "r²SCAN+rVV10", "starting_structure": "a calculated one, made by putting other elements into a structure from the Materials Project or the Crystallography Open Database and relaxing it with the learned potential PET-OMat"}, "values": {"host_band_gap_eV": 1.98, "stable_charges": [0, -1], "further_charges_may_be_stable": true, "transition_levels": [{"charges": "0/-1", "above_valence_band_eV": 0.27, "below_conduction_band_eV": 1.71}], "formation_energy_with_fermi_level_at_valence_band_top_eV": {"0": 1.91, "-1": 2.18}, "formation_energy_with_fermi_level_in_mid_gap_eV": 1.19, "growth_for_these_energies": {"favours_the_defect": "most", "chemical_potentials_from_elements_at_0_K_eV": {"Ca": -3.85, "Al": -1.31}, "in_equilibrium_with": ["the phases into which the crystal would decompose, in its place", "elemental Te", "solid Al₂Te₃ from the Materials Project", "solid CaTe from the Materials Project"]}, "opposite_growth": {"chemical_potentials_from_elements_at_0_K_eV": {"Ca": -3.11, "Al": -0.2}, "in_equilibrium_with": ["the phases into which the crystal would decompose, in its place", "solid Al₂Te₃ from the Materials Project", "solid CaTe from the Materials Project", "solid Al₇Te₁₀ from the Materials Project"], "adds_to_formation_energy_eV": 0.37}, "unpaired_electrons": {"0": 1, "-1": 0}}, "ground_state": {"method": "r²SCAN+rVV10", "program": "our DFT code", "energy_above_hull_meV_per_atom": 7, "magnetic_order": "none"}, "notes_on_the_results": {"notes": ["Charges from +1 to −1 were calculated, in a supercell of 56 atoms whose images lie 13.2 Å apart. There, at one mean-value k-point, away from Γ, VASP relaxed nine defect structures with PBEsol, and then, with r²SCAN+rVV10, the best at each charge that the defect held. A relaxation stops, often at its first step in the second functional, once it is predicted to gain under 4 meV more in the first or 8 meV in the second, and that gain is counted. One that runs out of steps may have up to 50 meV left. The size correction (after Kumagai and Oba) uses a static permittivity of 12.2 to 12.9 by axis. Of two sites it is on the one that is lowest at a charge of −1, by 0.75 eV in PBEsol. Its other charges were started only there, and on another site its levels may differ.", "Aligned by the mean electrostatic potential, HSE06's valence-band top lies 0.25 eV below r²SCAN+rVV10's, and its conduction-band bottom 0.05 eV above r²SCAN+rVV10's, whose gap is 1.69 eV with the supercell's settings. These values leave out spin–orbit coupling, which narrows the ground state's gap by 0.12 eV. Unless it is said below, a deep level stays put while those edges move, so its depth changes by that edge's shift.", "At the level (0/−1) the hole is localised on a pair of Te that were 3.58 Å apart. Its energy is taken from the orbital that it empties, in the distorted cell with that orbital filled, since r²SCAN would spread it out, and moves with the valence-band top from r²SCAN to HSE06. In our tests holes that spread this far over their neighbours came out 0.2 to 0.3 eV too deep in a cell of the usual size. So this acceptor may really be shallow. It isn't known whether the defect can turn positive, since no starting structure put a second hole into the first one's distortion.", "At a charge of −1, it has 4 Te at 2.94 Å and 2 Al at 3.40 Å, where Al had 4 Te at 2.64 Å and 2 Al at 3.35 Å. At a charge of 0 the defect has the localised hole. It is shared by two Te, which close from 3.58 to 3.16 Å and hold 34% and 22% of its orbital.", "These energies put the crystal 7 meV per atom above its competing phases of other formulas, which is within the functional's error, so it is taken as level with them, which narrows the chemical potentials' range or fixes them.", "The following capture's numbers are only for information, and aren't settled, since the carrier is loosely trapped, and in GaN such a one's emission came out 0.8 eV too low. At a charge of 0 the defect can capture an electron from the conduction-band bottom, which frees 1.71 eV. The atoms then move, by 5.2 amu^½ Å in mass-weighted distance, and give 0.43 eV to phonons, so the emission peaks at 1.28 eV. Of that relaxation, 0.10 eV is the correction for the cell's size, mostly for the ions' polarisation beyond it. The motion and its forces are only those within the cell. By the forces that set off that motion, the phonons' mean energy is 24 meV, and so the Huang–Rhys factor is 18. That makes the band 0.24 eV wide at half its height in the cold, and 0.36 eV at 300 K. The two states' parabolas cross 0.95 eV up, which is the classical barrier to capture without light. Any error in HSE06's gap passes into these energies."]}, "run_times": {"this_property": ["Our DFT code, r²SCAN single point, 2 runs (14 atoms): 10 s (24 k-points) and 15 s (96 k-points) on 4 vCPUs (AMD EPYC).", "Our DFT code, r²SCAN single point with band energies (14 atoms, 24 k-points, bands at 53 k-points): 12 s on 16 vCPUs (AMD EPYC).", "Our DFT code, r²SCAN single point with band energies (14 atoms, 24 k-points, bands at 28 k-points): 20 s on 4 vCPUs (AMD EPYC).", "Our DFT code, HSE06 single point with band energies (14 atoms, 36 k-points, bands at 1 k-point): 53 s on 16 vCPUs (AMD EPYC).", "Our DFT code, r²SCAN single point with band energies (14 atoms, 54 k-points, bands at 4 k-points): 14 s on 4 vCPUs (Intel Xeon).", "Our DFT code, r²SCAN DFPT Γ-point phonons, permittivity and Born charges with their ground state (14 atoms, 36 k-points, further k-points of its own for the field's response): 1.8 min on 16 vCPUs (Intel Xeon).", "pydefect, finite-size charge corrections, 13 runs: 2 to 5 s each on 4 vCPUs, summing to 35 s.", "Its runs, timed or not, include those on the perfect crystal, and any on an element, but not those behind its hull of competing phases."]}}